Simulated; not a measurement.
{"formula": "CsRb2KAu4", "space_group": "R-3m", "property": "band gap", "method": {"name": "HSE06, without phonons or spin–orbit coupling, but for the values that name the coupling", "program": "dft", "known_error": "In our tests on 27 semiconductors to which it gave under 1 eV, HSE06 missed the measured gap by 0.2 eV on average."}, "notes": ["The change that spin–orbit coupling makes to the gap is from HSE06 made self-consistent with it.", "Coordinates of k are in the reciprocal axes of the conventional cell."], "values": {"band_gap_eV": 0.38, "gap_type": "indirect", "valence_top_at": "Γ", "conduction_bottom_at": "zone-boundary point k = (0, 0.5, 1)", "least_direct_gap_eV": 1.72, "least_direct_gap_at": "Γ", "band_gap_with_spin_orbit_eV": 0.35, "least_direct_gap_with_spin_orbit_eV": 1.27}, "structure": {"cell": {"a": 5.797, "c": 28.512}, "sites": [["Cs", "3a", 0, 0, 0], ["Rb", "6c", 0, 0, 0.2495], ["K", "3b", 0, 0, 0.5], ["Au", "6c", 0, 0, 0.1286], ["Au", "6c", 0, 0, 0.38]], "relaxed_in": "r²SCAN", "starting_structure": "a calculated one from the Alexandria database"}, "ground_state": {"method": "r²SCAN", "program": "dft", "energy_above_hull_meV_per_atom": 30, "band_gap_eV": 0.6, "band_gap_with_spin_orbit_eV": 0.56, "magnetic_order": "none"}, "run_times": {"this_property": ["HSE06 single point, 2 runs (8 atoms): 8 s (16 k-points) and 17 s (64 k-points) on 16 vCPUs (Intel Xeon).", "HSE06+SOC single point (8 atoms, 16 k-points): 23 s on 16 vCPUs (AMD EPYC).", "Together these used 13 vCPU-minutes."]}}